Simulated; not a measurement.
{"formula": "AgHgTeI", "space_group": "R3m", "property": "band gap", "method": {"name": "HSE06, without phonons or spin–orbit coupling, but for the values that name the coupling", "program": "dft", "known_error": "In our tests on 80 compounds of Cu or Ag, HSE06 missed the measured gap by 0.35 eV on average, and was usually too narrow."}, "notes": ["The change that spin–orbit coupling makes to the gap is from HSE06 made self-consistent with it."], "caution": "Some of these results are doubtful; see the notes after them.", "structure": {"cell": {"a": 4.625, "c": 22.645}, "sites": [["Ag", "3a", 0, 0, 0], ["Hg", "3a", 0, 0, 0.487], ["Te", "3a", 0, 0, 0.1207], ["I", "3a", 0, 0, 0.621]], "relaxed_in": "r²SCAN+rVV10", "starting_structure": "a calculated one from the Alexandria database"}, "values": {"band_gap_eV": 0.68, "gap_type": "direct", "valence_top_at": "Γ", "conduction_bottom_at": "Γ", "least_direct_gap_eV": 0.68, "band_gap_with_spin_orbit_eV": 0.39, "least_direct_gap_with_spin_orbit_eV": 0.39}, "ground_state": {"method": "r²SCAN+rVV10", "program": "dft", "energy_above_hull_meV_per_atom": 40, "band_gap_eV": 0.22, "band_gap_with_spin_orbit_eV": 0.0, "magnetic_order": "none"}, "notes_on_the_results": {"notes": ["In so narrow a gap the coupling may have inverted the bands, which this calculation doesn't check."]}, "run_times": {"this_property": ["HSE06 single point with band energies, 2 runs (4 atoms, 108 k-points): 15 s (bands at 1 k-point) and 27 s (bands at 3 k-points) on 16 vCPUs (Intel Xeon).", "HSE06 single point (4 atoms, 108 k-points): 12 s on 16 vCPUs (Intel Xeon).", "HSE06+SOC single point (4 atoms, 108 k-points): 3.3 min on 16 vCPUs (Intel Xeon).", "HSE06+SOC single point with band energies, 2 runs (4 atoms, 108 k-points, bands at 3 k-points): 1.9 to 3.0 min each on 16 vCPUs.", "Together these used 2.4 vCPU-hours."]}}